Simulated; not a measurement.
{"formula": "Ba3YMo2O9", "space_group": "Cm", "property": "band gap", "method": {"name": "HSE06, without phonons or spin–orbit coupling", "program": "dft", "known_error": "In our one test on a magnet of a 4d or 5d metal HSE06's gap was about 2 eV wider than the measured one, and in 44 magnetic insulators of 3d metals it missed by 0.7 eV on average."}, "notes": ["Whether the gap is direct is judged in the zone of the magnetic cell, which is twice as large as the crystal's primitive cell and folds its bands.", "An atomic sphere holds only a third to three quarters of a 4d or 5d ion's spin.", "The remaining notes are on the crystal's structure and ground state.", "The gap in r²SCAN+U may be too narrow, but a U on Mo or W can also open a gap in a crystal that is really a metal.", "r²SCAN+U can choose the wrong magnetic order, or give one to a crystal that really has none.", "With a U, an order of the d orbitals can distort a crystal far more than it really does."], "caution": "Some of these results are doubtful; see the notes after them.", "values": {"band_gap_eV": 1.46, "gap_type": "indirect", "least_direct_gap_eV": 1.6, "sizes_of_the_largest_moments_within_atomic_spheres_μB": {"Mo": 0.96}}, "structure": {"cell": {"a": 10.206, "b": 5.887, "c": 7.222, "beta": 90.05}, "sites": [["Ba", "2a", 0, 0, 0], ["Ba", "2a", 0.3293, 0, 0.3373], ["Ba", "2a", 0.664, 0, 0.6736], ["Y", "2a", 0.9982, 0, 0.5045], ["Mo", "2a", 0.3306, 0, 0.8421], ["Mo", "2a", 0.664, 0, 0.164], ["O", "2a", 0.169, 0, 0.6811], ["O", "2a", 0.5115, 0, 0.0056], ["O", "2a", 0.8158, 0, 0.3196], ["O", "4b", 0.0826, 0.2643, 0.3204], ["O", "4b", 0.2501, 0.2487, 0.0067], ["O", "4b", 0.4074, 0.2371, 0.6832]], "relaxed_in": "r²SCAN+U (U = 2.7 eV on Mo)", "starting_structure": "a calculated one from the Alexandria database"}, "ground_state": {"method": "r²SCAN+U", "program": "dft", "energy_above_hull_meV_per_atom": 0, "band_gap_eV": 1.18, "magnetic_order": "antiferromagnetic"}, "notes_on_the_results": {"notes": ["Those differ slightly, which adds to the error of any difference between the runs, and can by itself fail a check.", "HSE06's state is the lower of two that were found with the d or f orbitals filled differently, by 24 meV per atom.", "HSE06 can hold up moments and open a false gap in a compound of a 4d or 5d metal that is really a metal, as many ruthenates and molybdates are.", "The remaining notes are on the crystal's structure and ground state.", "The crystal's relaxation began in space group P-3m1 with 15 atoms in the primitive cell, and didn't keep that symmetry."]}, "run_times": {"this_property": ["HSE06 single point with band energies (30 atoms, 18 k-points, bands at 8 k-points, spin-polarised): 11 min on 16 vCPUs (AMD EPYC).", "PBEsol+U single point, 2 runs (30 atoms, 8 k-points, spin-polarised): 16 to 20 s each on 4 vCPUs (AMD EPYC).", "PBEsol+U search for the lowest filling of the orbitals (30 atoms, 8 k-points, spin-polarised, light settings): 2.1 min on 4 vCPUs (AMD EPYC).", "HSE06 single point with band energies (30 atoms, 18 k-points, bands at 8 k-points, spin-polarised): 91 s on 16 vCPUs (AMD EPYC).", "Together these used 3.6 vCPU-hours."]}}